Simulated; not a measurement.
{"material": "amorphous SiO₂/largely crystalline HfO₂ with an oxide layer of 50% Ge and 50% Mo", "family": "dipole layers between amorphous silica and largely crystalline hafnia", "design": {"dopant": "Mo", "codopant": "Ge", "share": 50}, "added_cations_1e14_per_cm2": {"Ge": 3.63, "Mo": 3.63}, "method": "Learned potentials made this structure. NEP89 quenched the two films, and PET-MAD relaxed them, and then, with every mass set to 25 u, melted the middle of the stack at 5000 K, held it at 3200 K for 4.5 ps, cooled it to 1400 K in 9 ps and then to 100 K, and relaxed it. r²SCAN in our DFT code at 500 eV (PAW, Γ point, dipole correction) then relaxed it for up to 12 steps, towards 0.12 eV/Å. Atoms tagged 0 stayed where the potentials put them, and those tagged 2 moved as one body. The undoped stacks' and crystalline oxides' values were calculated beforehand in our DFT code, with the same PAW files. A threshold shift is the vacuum step of a blank, which is the same stack with a layer of HfO₂, less this stack's.", "check_against_measurements": {"summary": "This method missed its check against measured shifts twice. At first, against the stack with no layer, only three of La, Al, Y, Mg and Sc had the right sign, where four were asked. The blank was brought in after that, and Ti, Ta, Sr and three lanthanides were tried, the last with Y standing in for them in the melt. Differences between layers were then 0.32 V off (root mean square), where 0.25 was allowed and predicting no change gives 0.44. Against the blank, ten of the 11 shifts were too negative, and two of the three measured as positive weren't reproduced. The most negative shift was about twice the largest reported for it, and for the four new elements with negative measured shifts, differences were no better than predicting none. So the check supports a large change's direction, and not its size. Most measured doses are unknown, and two values are inferred from abstracts. The other elements, and the gap, thickness and energy, are unchecked.", "properties": {"threshold shift": {"bar": "missed, with differences between layers 0.32 V off, where 0.25 was allowed and predicting no change gives 0.44, and two of three measured positive shifts not reproduced", "least_change_taken_as_resolved": "0.75 V"}}}, "limits": "There is no silicon channel, gate metal or fixed charge, and the layer was put at the interface by hand. The potentials have no explicit long-range electrostatics. PET-MAD's energies favour large dipoles more than r²SCAN's do, so it probably exaggerates differences between layers. The slab's free faces can set its gap. The melt's height is fixed by an assumed volume for each oxide, which the added thickness mostly repeats.", "zero_of_the_shifts": "The blank only adds HfO₂ to HfO₂, which should shift nothing, yet its vacuum step lies 0.26 ± 0.05 V from that of the stack with no layer, for an unknown cause. So the zero of these shifts is unsure by about that much, and those from the blank were mostly more negative than the measured ones.", "cells": 127, "threshold_shift_V": {"mean": -0.362, "standard_error": 0.067}, "added_thickness_angstrom": {"mean": 3.637, "standard_error": 0.027}, "slab_gap_r2SCAN_plus_HSE06_opening_eV": {"mean": 3.257, "standard_error": 0.051}, "energy_per_cation_from_crystalline_oxide_eV": {"mean": 0.161, "standard_error": 0.032}, "single_cells_shifts_V": [0.38, 0.01, -1.29, -0.42, -0.51, 0.87, -0.47, -0.35, -0.11, -1.02, 0.16, -0.35, -0.77, -0.45, 0.67, -0.38, -2.2, -0.46, -0.11, -0.69, -0.98, -0.52, -0.05, 0.64, -0.96, -0.06, -0.84, -0.33, -0.59, -0.16, -0.21, -0.94, -0.53, 0.4, -0.05, -1.35, -0.23, -0.61, 0.22, 0.48, -0.08, -1.43, -0.65, -0.68, -1.1, 0.55, -0.19, -0.12, -0.0, -0.37, 0.53, -0.38, 0.97, -0.69, 0.6, -1.57, -1.64, -0.83, -0.69, 0.71, -1.11, 0.01, -0.21, -0.6, -0.64, 1.1, -1.04, -1.13, -0.41, -1.78, 2.49, 0.81, -0.24, 1.1, -0.53, -1.41, -0.2, -0.8, -0.05, -1.29, -2.11, -0.07, -1.49, -1.64, 0.09, -0.25, -0.04, 0.29, -0.46, 0.66, -1.09, -0.15, -0.41, 1.49, -1.12, -0.88, -0.73, -0.46, -0.68, -0.38, -0.57, 1.02, 0.02, 0.47, -0.89, -1.53, -0.11, 0.17, -1.82, -0.08, -1.95, 0.49, -0.49, -0.58, 0.76, 0.41, -0.18, -0.63, -0.48, -0.57, -0.41, 0.34, -0.44, -0.93, -1.28, -0.02, -0.13], "report": "Means over 127 cells, each ± its standard error. Learned potentials melted, quenched and relaxed them, and r²SCAN relaxed their middles further.\nLeft out: 1 because the gap was under 0.2 eV.\nThreshold shift from the blank: −0.36 ± 0.07 V. Single cells scatter by 0.76 V, with quartiles of −0.79, −0.41 and −0.01 V.\nThat is a dipole of −0.13 ± 0.02 D for each added cation, counted positive where the hafnia's side is positive.\nFrom the stack with no layer, the shift would be −0.10 ± 0.07 V. The check against measurements didn't settle which zero is better.\nFormal ionic charges on the same atoms, with no electronic screening, would give −0.43 ± 0.45 V from the blank.\nIn 4 of the cells, HSE06 at fixed atoms moves the shift by −0.03 ± 0.02 V. That isn't included.\nNo measured shift was compared for Ge.\nNo measured shift was compared for Mo.\nGe: effective coordination number 4.1, with Ge–O bonds of 1.77 Å. Of its oxygens, 27% also bind Si and 49% Hf. Its depths have a standard deviation of 2.4 Å.\nMo: effective coordination number 4.0, with Mo–O bonds of 1.79 Å. Of its oxygens, 14% also bind Si and 47% Hf. Its depths have a standard deviation of 1.7 Å.\nAgainst the stack with no layer, Si–O–Si bridges change by +0.1 ± 0.2 a cell, and oxygens on just one Si by −0.1 ± 0.4. Against the blank, whose HfO₂ itself opens about two bridges, they change by +2.1 ± 0.2 and −4.2 ± 0.4.\nThickness added to the stack with no layer: +3.64 ± 0.03 Å. The melt was held 3.37 Å taller, by an assumed 46.4 Å³ for each added cation with its oxygen, so this thickness mostly repeats an input.\nGap of the whole slab: 3.26 ± 0.05 eV, against 5.09 in the blank. It is r²SCAN's mean of 2.20 eV, plus the 1.06 eV that HSE06 adds in 4 of the cells.\nIn r²SCAN the highest filled state lies 95% on O, with 51% in the two unmelted outer layers. In r²SCAN the lowest empty state lies 57% on Mo, 39% on O, with 0% in the two unmelted outer layers. A state's shares are as our DFT code divides it among the atoms, and another division would give other shares.\nEnergy to take in a cation from GeO₂ (space group 136, relaxed in r²SCAN in VASP) and MoO₃ (space group 52, relaxed in r²SCAN in VASP): +0.16 ± 0.03 eV. It includes what the fast quench leaves in the glass.\nr²SCAN's root mean square force on the melted atoms was 0.19 eV/Å before it relaxed them. The largest force left in a cell has a median of 0.10 eV/Å, and is at most 3.69.", "run_times": ["melt and quench of 2 cells with the learned potential PET-MAD, 64 runs (172 atoms): 2,213 to 8,244 s each on 4 vCPUs (AMD EPYC, Intel Xeon).", "r²SCAN relaxation in our DFT code, 128 runs (172 atoms): 115 to 1,035 s each on 16 vCPUs (AMD EPYC, Intel Xeon).", "HSE06 single point in our DFT code, 4 runs (172 atoms): 483 to 725 s each on 16 vCPUs (AMD EPYC, Intel Xeon)."]}